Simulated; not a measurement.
{"formula": "CaNb2O6", "space_group": "C2/m", "property": "band gap under pressure", "method": {"name": "r²SCAN, from cells of slightly less and more volume with the shape and atoms relaxed, at 0 K", "program": "dft", "known_error": "In our tests of r²SCAN on nine mostly stiff crystals without moments, the gap's dE/d ln V was on average 1.0 eV from the measured one and its dE/dP 7 meV per GPa, though a soft crystal's error per GPa can be many times that."}, "notes": ["The remaining notes are on the crystal's structure and ground state.", "In a wide-gap oxide of Ti, V, Nb, Ta, Mo or W, the gap in r²SCAN is typically 0 to 15% below the measured edge of absorption, by our tests."], "caution": "Some of these results are doubtful; see the notes after them.", "structure": {"cell": {"a": 9.989, "b": 3.816, "c": 7.229, "beta": 115.85}, "sites": [["Ca", "2a", 0, 0, 0], ["Nb", "4i", 0.18, 0, 0.6304], ["O", "4i", 0.0182, 0, 0.6888], ["O", "4i", 0.2993, 0, 0.432], ["O", "4i", 0.3377, 0, 0.8803]], "relaxed_in": "r²SCAN", "starting_structure": "a guess, made by putting other elements into another crystal's structure, and relaxing or resizing it with learned potentials"}, "values": {"gap_slope_with_pressure_meV_per_GPa": 0.8, "gap_slope_with_log_volume_eV": -0.08, "least_direct_gap_slope_with_log_volume_eV": -0.02, "hydrostatic_bulk_modulus_GPa": 98.8}, "ground_state": {"method": "r²SCAN", "program": "dft", "energy_above_hull_meV_per_atom": 16, "band_gap_eV": 4.18, "magnetic_order": "none"}, "notes_on_the_results": {"notes": ["With 2% less and more volume (steps of 0.02 in ln V), and the shape and atoms relaxed, the pressure changes by +2.06 and −1.89 GPa, which is a bulk modulus of 98.8 GPa. Each 1% of volume changes a by 0.30%, b by 0.18% and c by 0.51%, and the angles too.", "The r²SCAN gap changes by 0 meV when squeezed and by −3 meV when stretched, so dE/d ln V is −0.08 eV and dE/dP is 0.8 meV per GPa. The two sides differ, so that slope is rough.", "The least direct gap changes by −1 meV when squeezed and by −2 meV when stretched, so its dE/d ln V is −0.02 eV and its dE/dP is 0.2 meV per GPa. The two sides differ, so that slope is rough.", "A slope of under 1 eV in the volume is within the method's error, so even its sign is unsure.", "The remaining notes are on the crystal's structure and ground state.", "The crystal's relaxation moved far from the starting structure.", "The crystal lies 16 meV per atom above another structure of this formula, a measured one (COD 9000191) in space group Pbcn."]}, "run_times": {"this_property": ["r²SCAN relaxation in a fixed cell, 7 runs (9 atoms, 375 k-points): from 9 s (2 steps) to 16 s (6 steps) on 16 vCPUs (AMD EPYC), summing to 82 s.", "r²SCAN single point with band energies, 3 runs (9 atoms, 72 k-points, bands at 76 k-points): 12 to 13 s each on 4 vCPUs (AMD EPYC), summing to 37 s.", "Together these used 24 vCPU-minutes."]}}